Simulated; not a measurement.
{"formula": "Fr2TcF6", "space_group": "Fm-3m", "property": "refractive index and optical absorption", "method": {"name": "r²SCAN by independent particles, moved to HSE06's gap, without excitons, local fields, phonons or spin–orbit coupling", "program": "dft", "known_error": "We have no test on magnets, and in our tests on 54 other crystals with direct gaps over 1.2 eV, it missed the refractive index measured below the gap by 3% on average."}, "notes": ["In a magnet one shift for all transitions is crude, and those within an ion's own shell, which colour many such crystals, are missing.", "Spin–orbit coupling, which is left out, may change the gap and this spectrum.", "The onsets share the error of HSE06's gap. In our one test on a magnet of a 4d or 5d metal HSE06's gap was about 2 eV wider than the measured one, and in 44 magnetic insulators of 3d metals it missed by 0.7 eV on average.", "The remaining notes are on the crystal's structure and ground state.", "Nearly all the compounds of Fr from which the hull is built are copies of like elements' compounds, so a missing competing phase is likelier than usual.", "r²SCAN can choose the wrong magnetic order, or give one to a crystal that really has none."], "caution": "The crystal's structure or ground state is in some doubt; see the notes after the results.", "values": {"refractive_index_at_long_wavelengths": 1.54, "electronic_permittivity": 2.37, "refractive_index_at_589_nm": 1.55, "abbe_number": 67, "onset_of_direct_absorption_at_1_per_μm_eV": 7.28, "onset_above_band_gap_eV": 2.83, "onset_of_direct_absorption_at_10_per_μm_eV": 7.51, "direct_absorption_at_589_nm_per_μm": 0, "efficiency_of_an_ideal_solar_cell_0.5_μm_thick_by_direct_absorption_percent": 0.0}, "structure": {"cell": {"a": 9.279}, "sites": [["Fr", "8c", 0.25, 0.25, 0.25], ["Tc", "4a", 0, 0, 0], ["F", "24e", 0.2095, 0, 0]], "relaxed_in": "r²SCAN", "starting_structure": "a guess, made by putting other elements into another crystal's structure, with its cell estimated from like compounds, by learned potentials and a fit to DFT's volumes"}, "ground_state": {"method": "r²SCAN", "program": "dft", "energy_above_hull_meV_per_atom": 6, "magnetic_order": "ferromagnetic", "kind_of_order_is_decided_in_this_method": false}, "notes_on_the_results": {"notes": ["Every transition is moved up by 1.60 eV, which makes the least direct gap 5.82 eV, as in HSE06. The band gap in HSE06 is 4.45 eV, and without a phonon or the flip of a spin nothing is absorbed between the two.", "The transition across r²SCAN's least direct gap, at X, is forbidden or nearly so: its Kane energy 2|p|²/m is under 0.01 eV. The first transition at that point whose mean Kane energy is 1 eV or more lies 1.72 eV higher.", "Direct absorption that is under 1 per μm, but can still matter in a thick piece, begins at the least direct gap of 5.82 eV.", "Up to 13 eV, the mean ε₂, smoothed by 0.1 eV, has 5 peaks, of which the lowest in energy and the most prominent are 3.3 at 7.8 eV, 1.8 at 9.4 eV, 4.7 at 10.1 eV and 3.4 at 11.0 eV.", "The remaining notes are on the crystal's structure and ground state.", "The crystal lies 6 meV per atom above another structure of this formula, one built by analogy with a form of Cs₂TcF₆, in space group P-3m1.", "The magnetic order is undecided, since the lowest states are too close to rank with confidence.", "Without a U, the gap in r²SCAN of a compound with moments on an open d shell can be several times too narrow."]}, "run_times": {"this_property": ["HSE06 single point (9 atoms, 4×4×4 k-mesh, spin-polarised): 21 s on 16 vCPUs (Intel Xeon).", "r²SCAN single point with independent-particle optics, 2 runs (9 atoms, 6×6×6 k-mesh, spin-polarised): 47 s (1 k-point for the optics, 25 empty bands) and 4.4 min (43 empty bands, k·p interpolation between the k-points) on 4 vCPUs (Intel Xeon).", "Together these used 26 vCPU-minutes."]}}